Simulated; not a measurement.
{"formula": "BaSr2ZrO5", "space_group": "Immm", "property": "refractive index and optical absorption", "method": {"name": "r²SCAN by independent particles, moved to HSE06's gap, without excitons, local fields, phonons or spin–orbit coupling", "program": "dft", "known_error": "In our tests on 54 crystals with direct gaps over 1.2 eV, it missed the refractive index measured below the gap by 3% on average, while Abbe numbers were about a quarter too high, and absorption near the edge was often only half the measured."}, "notes": ["Coordinates of k are in the reciprocal axes of the conventional cell.", "The remaining notes are on the crystal's structure and ground state.", "The gap in r²SCAN is typically 20 to 30% too narrow, by our tests."], "structure": {"cell": {"a": 4.08, "b": 6.102, "c": 11.984}, "sites": [["Ba", "2a", 0, 0, 0], ["Sr", "4j", 0.5, 0, 0.2838], ["Zr", "2c", 0.5, 0.5, 0], ["O", "2d", 0.5, 0, 0.5], ["O", "8l", 0, 0.2381, 0.3708]], "relaxed_in": "r²SCAN", "starting_structure": "a calculated one from the Alexandria database"}, "values": {"refractive_index_at_long_wavelengths": 1.92, "electronic_permittivity": 3.67, "refractive_index_at_589_nm": 1.95, "refractive_index_at_589_nm_by_polarisation": {"along a": 1.96, "along b": 1.94, "along c": 1.96}, "birefringence_at_long_wavelengths": 0.022, "birefringence_at_589_nm": 0.023, "abbe_number": 36, "onset_of_direct_absorption_at_1_per_μm_eV": 5.02, "onset_above_band_gap_eV": 0.46, "onset_of_direct_absorption_at_10_per_μm_eV": 5.5, "direct_absorption_at_589_nm_per_μm": 0, "efficiency_of_an_ideal_solar_cell_0.5_μm_thick_by_direct_absorption_percent": 0.0}, "ground_state": {"method": "r²SCAN", "program": "dft", "energy_above_hull_meV_per_atom": 58, "magnetic_order": "none"}, "notes_on_the_results": {"notes": ["Every transition is moved up by 1.02 eV, which makes the least direct gap 4.60 eV, as in HSE06. The band gap in HSE06 is 4.57 eV, and without phonons nothing is absorbed between the two.", "The transition across r²SCAN's least direct gap, at the zone-boundary point k = (0, 0, 1), is forbidden or nearly so: its Kane energy 2|p|²/m is under 0.01 eV. The first transition at that point whose mean Kane energy is 1 eV or more lies 1.56 eV higher.", "Direct absorption that is under 1 per μm, but can still matter in a thick piece, begins at the least direct gap of 4.60 eV.", "Some polarisation reaches 1 per μm at 4.92 eV, and at 5.25 eV all of them do, a spread of 0.33 eV. By axis, it is first reached at 5.15 eV along a, 4.92 eV along b and 5.25 eV along c.", "Up to 12 eV, the mean ε₂, smoothed, has peaks of 4.4 at 7.6 eV and 5.4 at 10.7 eV.", "The onsets share the error of HSE06's gap. In our tests on crystals other than halides to which it gave 4 to 6 eV, HSE06 missed 14 measured band gaps by 0.4 eV on average, nearly always too narrow, and 28 edges of absorption by as much, either way."]}, "run_times": {"this_property": ["HSE06 single point with band energies (9 atoms, 45 k-points, bands at 5 k-points): 12 s on 16 vCPUs (AMD EPYC).", "r²SCAN single point with independent-particle optics, 2 runs (9 atoms, 120 k-points): 14 s (1 k-point for the optics, 38 empty bands) and 2.8 min (51 empty bands) on 4 vCPUs (AMD EPYC).", "Together these used 15 vCPU-minutes."]}}